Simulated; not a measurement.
{"material": "amorphous SiO₂/largely crystalline HfO₂ with an oxide layer of Nd, at 3.6×10¹⁴ cations/cm²", "family": "thinner and thicker dipole layers between amorphous silica and largely crystalline hafnia", "design": {"dopant": "Nd", "codopant": null, "share": 50, "cations": 4}, "added_cations_1e14_per_cm2": {"Nd": 3.63}, "method": "Learned potentials made this structure. NEP89 quenched the two films, and PET-MAD relaxed them, and then, with every mass set to 25 u, melted the middle of the stack at 5000 K, held it at 3200 K for 4.5 ps, cooled it to 1400 K in 9 ps and then to 100 K, and relaxed it. r²SCAN in our DFT code at 500 eV (PAW, Γ point, dipole correction) then relaxed it for up to 12 steps, towards 0.12 eV/Å. Atoms tagged 0 stayed where the potentials put them, and those tagged 2 moved as one body. The undoped stacks' and crystalline oxides' values were calculated beforehand in our DFT code, with the same PAW files. A threshold shift is the vacuum step of a blank, which is the same stack with a layer of HfO₂, less this stack's. The learned potential is poor for open 4f shells, so it melted La in place of Nd, and only the DFT relaxation tells the two apart. There Nd is trivalent, with its 4f electrons held in the core, so their levels are left out of the gap. The blank's layer has as many cations as this one. What HSE06 adds to the blank is taken from a blank with eight. No cell was tested for whether bonds still join the silica to the hafnia.", "check_against_measurements": "At this dose the method failed its check. With La, Al and Y, mean shifts from the blank were 0.165 V off, where predicting no shift gives 0.166, though the three came out in the measured order. From the stack with no layer, which wasn't the check's zero, they were 0.05 V off. The measured values were interpolated or scaled from other doses, and the other elements and quantities are unchecked at this one. No measured shift was compared for Nd.", "limits": "There is no silicon channel, gate metal or fixed charge, and the layer was put at the interface by hand. The potentials have no explicit long-range electrostatics. PET-MAD's energies favour large dipoles more than r²SCAN's do, so it probably exaggerates differences between layers. The slab's free faces can set its gap. The melt's height is fixed by an assumed volume for each oxide, which the added thickness mostly repeats.", "note": "This is one small glass. Its step scatters from glass to glass by 0.6 to 1.2 V, depending on the layer, so only the mean of many is a prediction. A state's shares are as our DFT code divides it among the atoms, and another division would give other shares.", "caution": "Some of these results are doubtful; see the notes after them.", "zero_of_the_shifts": "The blank only adds HfO₂ to HfO₂, which should shift nothing, yet its vacuum step lies 0.21 ± 0.05 V from that of the stack with no layer, for an unknown cause. So the zero of these shifts is unsure by about that much, and those from the blank were mostly more negative than the measured ones.", "threshold_shift_of_all_cells_V": {"mean": -0.3, "standard_error": 0.073, "cells": 127, "mean_from_the_stack_with_no_layer": -0.086}, "r2SCAN": {"vacuum_step_hafnia_less_silica_eV": -0.228, "slab_gap_eV": 4.146, "highest_filled_state_shares": {"O": 0.95, "Si": 0.0, "Hf": 0.05, "Nd": 0.0}, "lowest_empty_state_shares": {"O": 0.6, "Si": 0.15, "Hf": 0.1, "Nd": 0.14}, "threshold_shift_V": -1.219, "largest_force_left_eV_per_angstrom": 0.197, "dopants": {"Nd": {"effective_coordination_number": 5.08, "oxygen_bond_angstrom": 2.384, "share_of_its_oxygens_on_Si": 0.38, "share_of_its_oxygens_on_Hf": 0.69}}, "Si_O_Si_bridges": 44, "oxygens_on_one_Si": 8, "O_O_bonds": 0}, "structure_from_the_learned_potentials": {"cell_angstrom": [10.5, 10.5, 28.0], "elements": "O Si O O O O Si O O O Si O O Si O O Si Si Si O O Si O O O Si Si O Si O O O Si O O Si Si O O Si O Si O Si O O O O Si Si O O Si O O Si O O Si O O O O O O O Si O O O Si O O O Hf O O O O O Hf O O Hf O O Hf O O O Hf O O O Hf O O O Hf O Hf O O O O O O O O O O O Hf O O Hf Hf Hf O O Hf O O Hf Hf Hf Hf Hf Hf Hf O O O Hf Hf Hf O O O O O O Hf O O Nd O Nd O Nd O O O Nd", "tags": "0100100010110011011101001011001101001001100010000001001000010111011011111122122211121122122121122121112221121222221121222221212221111111211112121111111111", "positions_angstrom": [[7.891, 5.193, 6.477], [9.278, 1.861, 10.518], [6.822, 0.282, 8.206], [1.609, 0.13, 8.157], [1.734, 2.08, 10.405], [0.536, 1.276, 6.035], [8.693, 3.921, 7.141], [8.406, 7.182, 8.178], [5.921, 9.76, 12.692], [0.491, 7.145, 8.07], [8.918, 4.761, 10.213], [7.765, 1.825, 10.013], [2.058, 3.404, 5.527], [9.74, 7.282, 9.116], [9.894, 6.056, 10.2], [7.311, 9.393, 10.145], [4.563, 2.6, 8.415], [2.302, 7.907, 11.723], [3.417, 3.719, 13.753], [7.471, 5.357, 10.575], [5.439, 8.671, 7.91], [8.694, 9.434, 10.989], [3.94, 5.146, 5.388], [1.858, 6.798, 5.797], [2.53, 4.722, 9.814], [4.308, 0.776, 6.086], [6.009, 5.921, 10.957], [9.793, 1.164, 14.343], [6.03, 9.64, 9.06], [7.02, 7.79, 6.004], [1.943, 6.783, 12.796], [3.137, 3.533, 12.163], [7.302, 1.797, 8.472], [9.718, 8.648, 9.993], [4.41, 7.724, 5.642], [0.564, 7.515, 6.474], [5.76, 5.425, 13.897], [9.622, 7.086, 5.846], [4.414, 2.258, 5.338], [2.821, 3.319, 10.61], [9.38, 0.475, 11.444], [1.221, 1.483, 8.959], [6.127, 2.892, 8.513], [3.434, 6.524, 6.124], [1.544, 3.138, 17.148], [3.928, 3.719, 7.461], [5.436, 10.142, 5.729], [4.317, 1.161, 7.678], [8.194, 6.815, 6.597], [3.628, 3.622, 5.872], [8.135, 2.38, 7.188], [1.264, 9.15, 11.82], [0.884, 2.815, 6.456], [3.536, 6.479, 7.734], [10.124, 1.438, 9.213], [1.424, 10.497, 6.535], [8.848, 4.271, 8.701], [2.868, 0.084, 5.799], [5.616, 8.594, 6.293], [9.455, 3.416, 11.068], [0.703, 9.109, 6.216], [5.716, 5.106, 12.296], [1.992, 3.777, 14.497], [8.631, 8.9, 12.528], [10.112, 3.799, 6.367], [4.103, 2.614, 9.934], [3.37, 6.073, 9.34], [1.507, 2.741, 7.972], [4.911, 5.726, 9.794], [5.967, 7.512, 11.303], [5.152, 8.901, 11.559], [4.864, 9.744, 10.179], [3.196, 8.94, 15.499], [8.713, 8.694, 17.956], [9.936, 0.387, 21.133], [8.189, 9.771, 20.846], [9.907, 0.606, 19.004], [6.437, 9.449, 22.658], [8.187, 7.048, 20.654], [8.184, 1.798, 20.646], [10.205, 4.662, 17.219], [2.616, 0.611, 18.938], [6.198, 10.01, 15.304], [4.686, 8.302, 22.235], [8.535, 5.663, 16.935], [8.507, 0.668, 16.797], [1.185, 8.303, 22.238], [1.185, 4.525, 20.848], [3.722, 8.624, 12.264], [4.685, 9.772, 20.843], [8.185, 3.049, 22.232], [4.385, 2.608, 14.425], [8.186, 4.523, 20.846], [6.884, 2.756, 17.242], [8.065, 6.827, 18.426], [2.937, 1.756, 22.602], [2.94, 7.008, 22.611], [9.756, 3.148, 18.504], [6.436, 5.636, 21.137], [4.431, 5.411, 16.91], [7.143, 8.681, 14.011], [4.122, 5.182, 14.154], [4.683, 4.524, 20.847], [6.432, 7.008, 22.606], [6.435, 1.757, 22.6], [0.939, 8.785, 17.618], [8.362, 8.795, 15.525], [4.682, 7.049, 20.651], [3.316, 8.166, 18.217], [4.683, 1.798, 20.646], [9.932, 1.755, 22.605], [1.185, 9.773, 20.845], [2.935, 0.387, 21.131], [1.182, 7.051, 20.656], [0.401, 9.003, 14.799], [8.155, 1.786, 18.514], [8.187, 8.301, 22.237], [0.982, 1.789, 18.561], [2.934, 9.449, 22.658], [1.182, 1.8, 20.648], [4.684, 3.049, 22.232], [9.937, 9.448, 22.662], [9.933, 7.006, 22.614], [1.432, 7.071, 18.567], [9.935, 5.639, 21.14], [9.973, 9.63, 16.519], [1.184, 3.051, 22.234], [6.437, 0.386, 21.13], [2.934, 5.639, 21.139], [7.003, 9.647, 17.174], [10.055, 6.046, 18.978], [2.896, 5.765, 19.073], [6.699, 0.339, 18.813], [0.91, 2.238, 15.256], [4.708, 6.629, 18.403], [2.76, 9.889, 17.269], [6.435, 4.197, 22.66], [6.234, 7.895, 17.719], [1.806, 0.914, 13.86], [0.982, 0.666, 16.694], [6.448, 5.719, 19.056], [9.935, 4.196, 22.662], [0.319, 10.201, 13.285], [2.934, 4.197, 22.662], [9.843, 3.507, 15.579], [4.098, 0.19, 14.256], [1.127, 6.066, 16.83], [2.428, 6.846, 14.979], [6.666, 4.359, 14.639], [4.566, 3.148, 16.998], [3.92, 0.876, 16.524], [6.143, 6.984, 14.164], [2.729, 7.3, 10.227], [7.839, 2.495, 15.089]]}, "structure_after_r2SCAN": {"cell_angstrom": [10.5, 10.5, 28.0], "elements": "O Si O O O O Si O O O Si O O Si O O Si Si Si O O Si O O O Si Si O Si O O O Si O O Si Si O O Si O Si O Si O O O O Si Si O O Si O O Si O O Si O O O O O O O Si O O O Si O O O Hf O O O O O Hf O O Hf O O Hf O O O Hf O O O Hf O O O Hf O Hf O O O O O O O O O O O Hf O O Hf Hf Hf O O Hf O O Hf Hf Hf Hf Hf Hf Hf O O O Hf Hf Hf O O O O O O Hf O O Nd O Nd O Nd O O O Nd", "tags": "0100100010110011011101001011001101001001100010000001001000010111011011111122122211121122122121122121112221121222221121222221212221111111211112121111111111", "positions_angstrom": [[7.891, 5.193, 6.477], [9.272, 1.827, 10.518], [6.822, 0.282, 8.206], [1.609, 0.13, 8.157], [1.753, 2.009, 10.395], [0.536, 1.276, 6.035], [8.693, 3.921, 7.141], [8.406, 7.182, 8.178], [5.826, 9.657, 12.684], [0.491, 7.145, 8.07], [8.935, 4.744, 10.225], [7.761, 1.834, 10.007], [2.058, 3.404, 5.527], [9.74, 7.282, 9.116], [9.906, 6.049, 10.19], [7.27, 9.344, 10.132], [4.563, 2.6, 8.415], [2.312, 7.602, 11.822], [3.466, 3.216, 13.779], [7.504, 5.363, 10.637], [5.439, 8.671, 7.91], [8.65, 9.402, 10.965], [3.94, 5.146, 5.388], [1.858, 6.798, 5.797], [2.624, 4.627, 9.856], [4.308, 0.776, 6.086], [5.984, 5.864, 10.87], [9.572, 0.744, 14.342], [6.03, 9.64, 9.06], [7.02, 7.79, 6.004], [2.254, 6.419, 12.88], [3.069, 3.246, 12.218], [7.302, 1.797, 8.472], [9.688, 8.661, 9.952], [4.41, 7.724, 5.642], [0.564, 7.515, 6.474], [5.768, 5.003, 13.662], [9.622, 7.086, 5.846], [4.414, 2.258, 5.338], [2.856, 3.211, 10.642], [9.329, 0.415, 11.4], [1.221, 1.483, 8.959], [6.127, 2.892, 8.513], [3.434, 6.524, 6.124], [1.242, 2.64, 17.173], [3.928, 3.719, 7.461], [5.436, 10.142, 5.729], [4.317, 1.161, 7.678], [8.194, 6.815, 6.597], [3.628, 3.622, 5.872], [8.135, 2.38, 7.188], [1.091, 8.649, 11.946], [0.884, 2.815, 6.456], [3.536, 6.479, 7.734], [10.121, 1.437, 9.202], [1.424, 10.497, 6.535], [8.848, 4.271, 8.701], [2.868, 0.084, 5.799], [5.616, 8.594, 6.293], [9.478, 3.388, 11.048], [0.703, 9.109, 6.216], [5.457, 4.95, 12.056], [2.138, 3.236, 14.697], [8.556, 8.797, 12.478], [10.112, 3.799, 6.367], [4.137, 2.535, 9.942], [3.414, 5.997, 9.324], [1.507, 2.741, 7.972], [5.003, 5.714, 9.608], [5.898, 7.444, 11.31], [5.066, 8.847, 11.515], [4.831, 9.714, 10.147], [2.95, 8.393, 15.46], [8.338, 8.072, 17.851], [9.522, -0.231, 21.041], [7.775, 9.153, 20.754], [9.497, 0.033, 18.893], [6.023, 8.831, 22.565], [7.774, 6.429, 20.562], [7.77, 1.179, 20.554], [9.907, 4.157, 17.143], [2.225, 0.013, 18.866], [5.809, 9.362, 15.274], [4.272, 7.683, 22.143], [8.16, 5.035, 16.848], [8.102, 0.15, 16.717], [0.771, 7.685, 22.146], [0.771, 3.906, 20.756], [3.627, 8.585, 12.209], [4.272, 9.154, 20.751], [7.771, 2.43, 22.14], [4.434, 2.045, 14.341], [7.773, 3.904, 20.754], [6.463, 2.226, 17.106], [7.667, 6.205, 18.331], [2.523, 1.138, 22.51], [2.527, 6.389, 22.519], [9.346, 2.564, 18.323], [6.022, 5.018, 21.045], [3.957, 4.989, 16.772], [6.929, 8.324, 13.9], [4.232, 4.629, 14.178], [4.27, 3.906, 20.755], [6.019, 6.39, 22.513], [6.021, 1.138, 22.508], [0.58, 8.302, 17.628], [8.088, 8.348, 15.419], [4.268, 6.43, 20.559], [2.934, 7.609, 18.131], [4.27, 1.179, 20.554], [9.518, 1.137, 22.513], [0.771, 9.154, 20.753], [2.522, -0.231, 21.039], [0.769, 6.432, 20.564], [0.127, 8.6, 14.864], [7.729, 1.24, 18.418], [7.773, 7.682, 22.145], [0.594, 1.236, 18.504], [2.521, 8.831, 22.566], [0.768, 1.182, 20.556], [4.27, 2.43, 22.14], [9.524, 8.829, 22.569], [9.519, 6.387, 22.522], [1.059, 6.545, 18.494], [9.521, 5.02, 21.048], [9.62, 9.158, 16.539], [0.77, 2.432, 22.142], [6.024, -0.233, 21.038], [2.521, 5.02, 21.047], [6.652, 9.044, 17.109], [9.678, 5.468, 18.879], [2.495, 5.201, 18.99], [6.302, -0.244, 18.708], [0.752, 1.76, 15.251], [4.312, 6.081, 18.358], [2.365, 9.349, 17.176], [6.021, 3.578, 22.568], [5.858, 7.316, 17.679], [1.616, 0.477, 13.856], [0.617, 0.187, 16.651], [6.037, 5.103, 18.953], [9.521, 3.578, 22.57], [0.092, 9.744, 13.35], [2.52, 3.578, 22.57], [9.714, 3.101, 15.426], [3.838, -0.322, 14.25], [0.81, 5.59, 16.729], [2.503, 6.163, 15.14], [6.819, 3.899, 14.083], [4.165, 2.61, 16.803], [3.397, 0.456, 16.402], [6.108, 6.544, 14.048], [2.758, 7.153, 10.266], [7.686, 2.098, 15.073]]}, "notes_on_the_results": {"known_limit": "Where our DFT code holds a lanthanide's 4f shell in the core, it uses pslibrary's PAW files with an added f projector. That projector was set by agreement with VASP, so a repeat in VASP isn't wholly independent. "}, "run_times": ["melt and quench of 2 cells with the learned potential PET-MAD, 64 runs (154 atoms): 2,499 to 5,071 s each on 4 vCPUs (AMD EPYC, Intel Xeon).", "r²SCAN relaxation in our DFT code, 127 runs (154 atoms): 107 to 627 s each on 16 vCPUs (AMD EPYC, Intel Xeon).", "HSE06 single point in our DFT code, 4 runs (154 atoms): 523 to 857 s each on 16 vCPUs (AMD EPYC, Intel Xeon)."]}